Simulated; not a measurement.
{"formula": "Ti4CoSn", "space_group": "P4/mcc", "property": "orbital make-up of the electronic states", "method": {"name": "r²SCAN, with Löwdin's projections of the states", "program": "our DFT code", "known_error": "In our tests on 61 crystals, our DFT code and VASP agreed within 0.05 eV on a centre and 1 point on a share nine times in ten, but another choice of orbitals often changes a share by 10 to 60% of itself, and typically moves a centre by 0.1 eV, or by 0.3 for an early metal's d and 0.7 for a metal's p."}, "notes": ["Our DFT code projects the states on free atoms' orbitals, made orthogonal by Löwdin's method, and our own script averages over energy, so counts and shares are approximate.", "A shell's centre is the mean energy of the middle 80% of its filled states, over all its element's atoms, and its marks are the means around their 10% and 90% points. Its count includes its share of the bonds, so a formally empty shell has one too.", "Energies are from the Fermi level, and states are counted down to −12 eV, or −17 for Ti 3d, Sn 5s and Sn 5p. A shell may have gaps between its marks, so its centre is a mean and needn't be a level. Weight in a distant band can pull a mark far out, and the centre too.", "Densities of states are of both spins, and are converged to about 5%, except beside narrow peaks and in dips. Those at the Fermi level are averaged over about 0.1 eV, so beside a steep edge they take in its tail.", "The rest of the states lies in shells that aren't named, such as most elements' outer s, or in no orbital, as between the atoms. Most metals' empty p shells aren't projected on, so their neighbours' counts and shares take in part of that weight.", "These states are calculated without spin–orbit coupling, which would split Sn 5p.", "The remaining notes are on the crystal's structure and ground state.", "r²SCAN puts the magnetic metals Cr, Fe and Co too low in energy beside many of their compounds, so one that has been made can seem unstable, most of all where that element is among its competing phases."], "caution": "The crystal's structure or ground state is in some doubt; see the notes after the results.", "structure": {"cell": {"a": 6.202, "c": 5.34}, "sites": [["Ti", "8m", 0.1325, 0.3178, 0], ["Co", "2a", 0, 0, 0.25], ["Sn", "2c", 0.5, 0.5, 0.25]], "relaxed_in": "r²SCAN", "starting_structure": "a guess, made by putting other elements into a structure that a learned potential had relaxed, and scaling its cell"}, "values": {"filled_shells": {"Ti 3d": {"electrons_per_atom": 2.9, "centre_eV": -1.37, "lower_mark_eV": -3.3, "upper_mark_eV": -0.3}, "Co 3d": {"electrons_per_atom": 7.9, "centre_eV": -2.38, "lower_mark_eV": -3.1, "upper_mark_eV": -1.2}, "Sn 5s": {"electrons_per_atom": 1.3, "centre_eV": -8.2, "lower_mark_eV": -10.5, "upper_mark_eV": -3.1}, "Sn 5p": {"electrons_per_atom": 3.2, "centre_eV": -3.34, "lower_mark_eV": -7.2, "upper_mark_eV": -1.1}}, "states_at_the_fermi_level_per_eV_per_atom": 1.01, "mean_states_per_eV_per_atom_in_ranges_from_the_fermi_level": {"−1.5 to 0 eV": 1.05, "−0.3 to 0 eV": 1.01, "0 to 0.3 eV": 1.04, "0 to 1.5 eV": 1.07}, "shares_at_the_fermi_level_percent": {"Ti 3d": 77, "Co 3d": 11, "Sn 5p": 2, "the rest": 10}, "states_at_the_fermi_level_per_eV_per_atom_of_its_element": {"Ti 3d": 1.17, "Co 3d": 0.68, "Sn 5s": 0.02, "Sn 5p": 0.14}}, "ground_state": {"method": "r²SCAN", "program": "our DFT code", "energy_above_hull_meV_per_atom": 215, "magnetic_order": "antiferromagnetic", "kind_of_order_is_decided_in_this_method": false}, "notes_on_the_results": {"notes": ["Within 1.5 eV of the Fermi level the density of states, per eV and atom and averaged over about 0.1 eV, is highest (1.47) at +0.95 eV. It stays above half of that from −1.18 to +1.23 eV. Within 1.5 eV of the Fermi level it is lowest (0.65) at −1.25 eV.", "The remaining notes are on the crystal's structure and ground state.", "The magnetic order is undecided, since the lowest states are too close to rank with confidence. DFT often gives a metal weak moments that the real one lacks, so this one's may not be real."]}, "run_times": {"this_property": ["Our DFT code, r²SCAN single point with density of states (12 atoms, 252 k-points, 1,452-point k-mesh for the density of states, spin-polarised): 72 s on 16 vCPUs (AMD EPYC)."]}}